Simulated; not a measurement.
{"formula": "Cs4SnO4", "space_group": "P2_1/c", "property": "large polarons", "method": {"name": "r²SCAN+rVV10, by Fröhlich's model and Feynman's solution of it, from the band masses, the Born charges and the vibrations at Γ, with the response to a field in r²SCAN", "program": "dft", "known_error": "In our tests on six simple semiconductors and halides, the electrons' coupling lay within 20% of the value that follows from measurements in five (listed by Devreese, arXiv:cond-mat/0004497) and was half of it in CuCl (whose measured phonon we took from memory), and holes, edges of d or f bands and compounds of Pb, Bi or Po weren't tested."}, "notes": ["Spin–orbit coupling is left out. Where an edge is made of the levels of Sn, other than s levels, it can change that carrier's mass severalfold, and the other values change with the mass.", "Masses are in electron masses, at the polar phonons' energy from each band edge, and α is the Fröhlich coupling. The model leaves out short-range forces, which can trap a carrier whatever its α.", "Here k is in the reciprocal vectors of the cell that is given.", "The remaining notes are on the crystal's structure and ground state.", "The gap in r²SCAN+rVV10 is typically 20 to 30% too narrow, by our tests."], "values": {"electron_frohlich_coupling": 2.92, "electron_polaron_binding_meV": 92, "electron_polaron_mass_m_e": 0.7, "hole_frohlich_coupling": null, "hole_polaron_binding_meV": null, "hole_polaron_mass_m_e": null, "mean_longitudinal_polar_phonon_meV": 30}, "structure": {"cell": {"a": 11.756, "b": 7.211, "c": 11.526, "beta": 111.82}, "sites": [["Cs", "4e", 0.068, 0.078, 0.2108], ["Cs", "4e", 0.1549, 0.6171, 0.0744], ["Cs", "4e", 0.3753, 0.6722, 0.8933], ["Cs", "4e", 0.4184, 0.1767, 0.7869], ["Sn", "4e", 0.2387, 0.1208, 0.9885], ["O", "4e", 0.0812, 0.2251, 0.9802], ["O", "4e", 0.2068, 0.5171, 0.3315], ["O", "4e", 0.3166, 0.5368, 0.6379], ["O", "4e", 0.3508, 0.1692, 0.5005]], "relaxed_in": "r²SCAN+rVV10", "starting_structure": "a measured one from the Crystallography Open Database"}, "ground_state": {"method": "r²SCAN+rVV10", "program": "dft", "energy_above_hull_meV_per_atom": 0, "magnetic_order": "none"}, "notes_on_the_results": {"notes": ["ε∞ is 3.19 and ε₀ is 9.94, and 1/ε∞ − 1/ε₀, as a mean over directions, is 0.213. The longitudinal polar modes that screen most lie between 17 and 78 meV. One mean stands for them only roughly.", "Electrons, at Γ: the conductivity mass is 0.38, and α uses ⟨√m⟩² = 0.38. Summed over the polar modes, α is 2.92, and with a mean phonon of 30 meV the length √(ħ/2mω) is 18.2 Å. The polaron is bound by 92.4 meV, and its mass is 0.70.", "Holes, at the zone-boundary point k = (0, 0.5, 0.5): the conductivity mass is 11, and α uses ⟨√m⟩² = 13, over 2 bands. Summed over the polar modes, α is 17.00, and with a mean phonon of 31 meV the length √(ħ/2mω) is 3.1 Å. The polaron is bound by 1030 meV, and its mass is 23000. With the band's anisotropy, the coupling adds to the polaron's mass, to first order, as α = 23.13 would in a round band. The bands' mixing, which is left out, would make the polaron heavier. By direction and band, the masses run from about 2.3 to 50 or more, so one mass stands for them only roughly. The polaron's binding and mass are unsure, since so strongly coupled a carrier may well trap itself and hop, which a large polaron's model doesn't describe. None of these numbers for the holes counts as a value, since in r²SCAN+rVV10 another valley at Γ, or a flat stretch of the band, lies within 0.05 eV of their edge, and the model leaves that out.", "Each band within 0.12 eV of an edge is calculated out to 0.4 Å⁻¹ from it, and interpolated smoothly between the calculated directions. The conductivity mass is from the carriers' mean squared speed in those bands, by Boltzmann's weights. Their kT is set to two fifths of the phonons' energy, so that a parabolic band's current would be carried at that energy.", "For the coupling and the range of masses, a band is taken as a parabola in each direction, which understates α and the polaron's mass where it flattens further out. Where it doesn't reach the phonons' energy, the parabola is fitted where it comes nearest to that, and is rough. In the coupling, a split-off band counts by its Boltzmann factor at 300 K, or is left out if it's over 0.04 eV away and flat in some direction. A polaron's mass is the conductivity mass times the factor that Feynman's whole solution gives for the ellipsoid that best fits its band.", "The remaining notes are on the crystal's structure and ground state.", "An estimate puts this formula's other structure higher. It rests on a stored DFT result in the DFT code's r²SCAN, shifted by a fit to the scale of the DFT code's r²SCAN+rVV10. Only the shift depends on a structure that a learned potential relaxed."]}, "run_times": {"this_property": ["r²SCAN+rVV10 finite-difference Γ-point phonons with their ground state (36 atoms, 12 k-points): 9.1 min on 16 vCPUs (Intel Xeon).", "r²SCAN DFPT permittivity and Born charges with their ground state (36 atoms, 12 k-points, further k-points of its own for the field's response): 70 s on 16 vCPUs (AMD EPYC).", "r²SCAN+rVV10 single point with band energies, 4 runs (36 atoms, 12 k-points): from 13 s (bands at 5 k-points) to 68 s (bands at 105 k-points) on 16 vCPUs (Intel Xeon), summing to 2.6 min.", "Together these used 3.4 vCPU-hours."]}}